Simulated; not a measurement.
{"formula": "Cs2RbRhF6", "space_group": "Fm-3m", "property": "orbital make-up of the electronic states", "method": {"name": "r²SCAN, with Löwdin's projections of the states", "program": "our DFT code", "known_error": "In our tests on 61 crystals, our DFT code and VASP agreed within 0.05 eV on a centre and 1 point on a share nine times in ten, but another choice of orbitals often changes a share by 10 to 60% of itself, and typically moves a centre by 0.1 eV, or by 0.3 for an early metal's d and 0.7 for a metal's p."}, "notes": ["Our DFT code projects the states on free atoms' orbitals, made orthogonal by Löwdin's method, and our own script averages over energy, so counts and shares are approximate.", "A shell's centre is the mean energy of the middle 80% of its filled states, over all its element's atoms, and its marks are the means around their 10% and 90% points. Its count includes its share of the bonds, so a formally empty shell has one too.", "What a shell has below the lowest energy that is counted, as in the 2s bands of N, O and F, is left out, so its count can be short.", "Energies are from the valence-band top, and states are counted down to −12 eV, or −17 for Cs 5p and Rb 4p. A shell may have gaps between its marks, so its centre is a mean and needn't be a level. Weight in a distant band can pull a mark far out, and the centre too.", "The shares of the highest filled and the lowest empty state are means over any states that are degenerate with them. Those within 0.3 eV can differ, since a flatter band nearby can outweigh that state.", "The rest of the states lies in shells that aren't named, such as most elements' outer s, or in no orbital, as between the atoms. Most metals' empty p shells aren't projected on, so their neighbours' counts and shares take in part of that weight.", "The empty d shell of Cs isn't projected on, so the other atoms' shares take in part of that weight.", "These states are calculated without spin–orbit coupling, which would split Cs 5p and Rb 4p.", "The remaining notes are on the crystal's structure and ground state.", "In our tests on compounds of Rh, Ir, Pd, Pt or Au with oxygen or a halogen, the gap in r²SCAN was typically 30 to 50% narrower than HSE06's, which may itself be too wide."], "values": {"filled_shells": {"Cs 5p": {"electrons_per_atom": 5.9, "centre_eV": -7.46, "lower_mark_eV": -7.7, "upper_mark_eV": -6.8}, "Rb 4p": {"electrons_per_atom": 5.9, "centre_eV": -9.68, "lower_mark_eV": -9.7, "upper_mark_eV": -8.4}, "Rh 4d": {"electrons_per_atom": 7.1, "centre_eV": -1.73, "lower_mark_eV": -5.6, "upper_mark_eV": 0.0}, "F 2p": {"electrons_per_atom": 5.7, "centre_eV": -3.96, "lower_mark_eV": -5.5, "upper_mark_eV": -2.8}}, "shares_within_0.3_eV_of_the_valence_band_top_percent": {"Rh 4d": 74, "F 2p": 24, "the rest": 2}, "shares_within_0.3_eV_of_the_conduction_band_bottom_percent": {"Rh 4d": 66, "F 2p": 28, "the rest": 6}, "shares_of_the_highest_filled_state_percent": {"Rh 4d": 74, "F 2p": 25, "the rest": 1}, "shares_of_the_lowest_empty_state_percent": {"Rh 4d": 66, "F 2p": 24, "the rest": 10}}, "structure": {"cell": {"a": 9.25}, "sites": [["Cs", "8c", 0.25, 0.25, 0.25], ["Rb", "4a", 0, 0, 0], ["Rh", "4b", 0.5, 0.5, 0.5], ["F", "24e", 0.2853, 0, 0]], "relaxed_in": "r²SCAN", "starting_structure": "a calculated one from the Open Quantum Materials Database"}, "ground_state": {"method": "r²SCAN", "program": "our DFT code", "energy_above_hull_meV_per_atom": 0, "magnetic_order": "none"}, "notes_on_the_results": {"notes": ["The highest energy at which Cs 5p holds most of the states is −7.17 eV, and the next band begins 1.30 eV above that. The highest energy at which Rb 4p holds most of the states is −9.62 eV, and the next band begins 1.80 eV above that."]}, "run_times": {"this_property": ["Our DFT code, r²SCAN single point with density of states (10 atoms, 5×5×5 k-mesh, 11×11×11 k-mesh for the density of states): 4 s on 16 vCPUs (AMD EPYC)."]}}